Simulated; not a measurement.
{"formula": "Y2ThUAs4", "space_group": "P2/m", "property": "band gap", "method": {"name": "HSE06, without phonons or spin–orbit coupling", "program": "dft", "known_error": "In our tests HSE06 closed several narrow gaps, of up to 0.3 eV, and an optical one of 0.75 eV. A zero can also be false where the real crystal has a lower symmetry."}, "notes": ["The run keeps the crystal's symmetry, so it could miss a gap that needs orbitals or charges to order.", "The remaining notes are on the crystal's structure and ground state.", "A partly filled 5f shell has several states in r²SCAN, and a calculation can end in one that is up to 0.1 eV per atom above the lowest, with another gap and another ranking of the magnetic orders. In our tests, r²SCAN's volumes for metals with moments on uranium ran from 4% too small to 7% too large.", "DFT can miss strong correlation in the 5f bands of uranium, so the real states at the Fermi level may be quite different.", "r²SCAN+rVV10 can give a metal moments that are too large, or that the real one lacks, and can choose the wrong order."], "caution": "The crystal's structure or ground state is in some doubt; see the notes after the results.", "structure": {"cell": {"a": 7.171, "b": 4.136, "c": 7.232, "beta": 109.36}, "sites": [["Y", "1a", 0, 0, 0], ["Y", "1e", 0.5, 0.5, 0], ["Th", "1f", 0, 0.5, 0.5], ["U", "1g", 0.5, 0, 0.5], ["As", "2m", 0.2544, 0, 0.7568], ["As", "2n", 0.2513, 0.5, 0.2453]], "relaxed_in": "r²SCAN+rVV10", "starting_structure": "a calculated one from the Alexandria database"}, "values": {"band_gap_eV": 0.0}, "ground_state": {"method": "r²SCAN+rVV10", "program": "dft", "energy_above_hull_meV_per_atom": 3, "band_gap_eV": 0.0, "band_gap_with_spin_orbit_eV": 0.0, "magnetic_order": "antiferromagnetic"}, "notes_on_the_results": {"notes": ["The remaining notes are on the crystal's structure and ground state.", "The ground state's moments on uranium are the spins alone, without the orbital moments that spin–orbit coupling brings. The real moments on uranium, and their order, may be quite different, and in many such metals they vanish."]}, "run_times": {"this_property": ["HSE06 single point with band energies, 2 runs (16 atoms, 40 k-points, bands at 10 k-points, spin-polarised): 13 min each on 32 vCPUs (AMD EPYC).", "PBEsol+U single point, 4 runs (16 atoms, 6 k-points, spin-polarised): 8 s to 1.9 min each on 4 vCPUs (AMD EPYC), summing to 2.6 min.", "PBEsol+U search for the lowest filling of the orbitals (16 atoms, 6 k-points, spin-polarised, light settings): 37 s on 4 vCPUs (AMD EPYC).", "HSE06 single point with band energies, with its SCF unconverged, 4 runs (16 atoms, 40 k-points, bands at 10 k-points, spin-polarised): 1.9 to 5.8 min each on 32 vCPUs (AMD EPYC), summing to 15 min.", "Together these used 22 vCPU-hours."]}}